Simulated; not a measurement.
{"formula": "YZnGa2Al", "space_group": "I-4m2", "property": "orbital make-up of the electronic states", "method": {"name": "r²SCAN, with Löwdin's projections of the states", "program": "our DFT code", "known_error": "In our tests on 61 crystals, our DFT code and VASP agreed within 0.05 eV on a centre and 1 point on a share nine times in ten, but another choice of orbitals often changes a share by 10 to 60% of itself, and typically moves a centre by 0.1 eV, or by 0.3 for an early metal's d and 0.7 for a metal's p."}, "notes": ["Our DFT code projects the states on free atoms' orbitals, made orthogonal by Löwdin's method, and our own script averages over energy, so counts and shares are approximate.", "A shell's centre is the mean energy of the middle 80% of its filled states, over all its element's atoms, and its marks are the means around their 10% and 90% points. Its count includes its share of the bonds, so a formally empty shell has one too.", "In our tests against measurement (in arXiv:1505.05245 and arXiv:2007.11150), r²SCAN put the d states of Zn and Cd 1.6 to 3.2 eV too high.", "Energies are from the Fermi level, and states are counted down to −17 eV. A shell may have gaps between its marks, so its centre is a mean and needn't be a level. Weight in a distant band can pull a mark far out, and the centre too.", "Densities of states are of both spins, and are converged to about 5%, except beside narrow peaks and in dips. Those at the Fermi level are averaged over about 0.1 eV, so beside a steep edge they take in its tail.", "The rest of the states lies in shells that aren't named, such as most elements' outer s, or in no orbital, as between the atoms. Most metals' empty p shells aren't projected on, so their neighbours' counts and shares take in part of that weight.", "The d shell of Y is wide enough to take in part of the neighbours' states, so its weight in the filled states and at the Fermi level can be too high."], "structure": {"cell": {"a": 4.107, "c": 10.885}, "sites": [["Y", "2a", 0, 0, 0], ["Zn", "2c", 0, 0.5, 0.25], ["Ga", "4e", 0, 0, 0.3891], ["Al", "2d", 0, 0.5, 0.75]], "relaxed_in": "r²SCAN", "starting_structure": "a calculated one from the Alexandria database"}, "values": {"filled_shells": {"Y 4d": {"electrons_per_atom": 2.2, "centre_eV": -2.74, "lower_mark_eV": -7.6, "upper_mark_eV": -0.4}, "Zn 3d": {"electrons_per_atom": 9.9, "centre_eV": -8.21, "lower_mark_eV": -8.6, "upper_mark_eV": -7.8}, "Ga 4s": {"electrons_per_atom": 1.1, "centre_eV": -7.78, "lower_mark_eV": -10.3, "upper_mark_eV": -3.2}, "Ga 4p": {"electrons_per_atom": 2.7, "centre_eV": -3.73, "lower_mark_eV": -7.9, "upper_mark_eV": -1.3}, "Al 3p": {"electrons_per_atom": 2.3, "centre_eV": -4.51, "lower_mark_eV": -9.2, "upper_mark_eV": -1.5}}, "states_at_the_fermi_level_per_eV_per_atom": 0.41, "mean_states_per_eV_per_atom_in_ranges_from_the_fermi_level": {"−1.5 to 0 eV": 0.23, "−0.3 to 0 eV": 0.27, "0 to 0.3 eV": 0.4, "0 to 1.5 eV": 0.42}, "shares_at_the_fermi_level_percent": {"Y 4d": 42, "Ga 4p": 22, "Ga 4s": 14, "Al 3p": 8, "Zn 3d": 1, "the rest": 13}, "states_at_the_fermi_level_per_eV_per_atom_of_its_element": {"Y 4d": 0.85, "Zn 3d": 0.02, "Ga 4s": 0.15, "Ga 4p": 0.22, "Al 3p": 0.16}}, "ground_state": {"method": "r²SCAN", "program": "our DFT code", "energy_above_hull_meV_per_atom": 16, "magnetic_order": "none"}, "notes_on_the_results": {"notes": ["Within 1.5 eV of the Fermi level the density of states, per eV and atom and averaged over about 0.1 eV, is highest (0.67) at +1.40 eV. Within 1.5 eV of the Fermi level it is lowest (0.17) at −0.65 eV."]}, "run_times": {"this_property": ["Our DFT code, r²SCAN single point with density of states (5 atoms, 9×9×9 k-mesh, 17×17×17 k-mesh for the density of states): 42 s on 4 vCPUs (AMD EPYC)."]}}